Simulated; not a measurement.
{"formula": "ScSeS", "space_group": "P2_1", "property": "lattice thermal conductivity", "of": {"temperature_K": 300}, "method": {"name": "harmonic phonons by finite displacements in r²SCAN", "program": "Our DFT code for the forces and phonopy 4.13 for the interpolation, with our own scripts for the force constants and sums", "known_error": "In our tests of r²SCAN, 11 of 136 crystals with a measured structure had an imaginary mode, and in 7 crystals whose lowest mode was at 20i to 73i cm⁻¹, VASP's lay within 9 cm⁻¹ of it."}, "notes": ["The electrons are smeared by 0.15 eV, which weakens any anomaly that comes from the Fermi surface.", "In a metal an imaginary mode can depend on the functional: in our test on a compound without moments, one of about 70i cm⁻¹ in r²SCAN was a real 75 in PBEsol.", "The k-points can move a metal's low modes far: in our tests a denser mesh raised one by half in one metal, and made a large imaginary one real in another.", "Wavevectors q are in the reciprocal axes of the conventional cell."], "caution": "Some of these results are doubtful; see the notes after them.", "values": {"conductivity_W_per_m_K": null}, "structure": {"cell": {"a": 3.865, "b": 5.033, "c": 6.613, "beta": 103.1}, "sites": [["Sc", "2a", 0.2044, 0, 0.3141], ["Se", "2a", 0.423, 0.2972, 0.9784], ["S", "2a", 0.2063, 0.4998, 0.4304]], "relaxed_in": "r²SCAN", "starting_structure": "a calculated one from the Alexandria database"}, "ground_state": {"method": "r²SCAN", "program": "our DFT code", "energy_above_hull_meV_per_atom": 119, "magnetic_order": "none"}, "notes_on_the_results": {"notes": ["No conductivity was calculated, since the Boltzmann equation needs every phonon to be real.", "The imaginary modes weren't calculated again with more k-points, although too few can make one where the bands are steep.", "There are imaginary modes at 4 of the 8 wavevectors that were calculated. The lowest calculated mode is 260i cm⁻¹ at q = (0, 0, 1/2). It has 99% of its kinetic energy on Se, and moves the atoms mostly along b. Se moves furthest. So the crystal, as calculated, would distort at 0 K.", "The remaining notes are on the crystal's structure and ground state.", "The ground state's bands, in r²SCAN, touch or overlap only slightly, and that functional can close a real gap."]}, "run_times": {"this_property": ["Our DFT code, r²SCAN single point (6 atoms, 720 k-points): 38 s on 4 vCPUs (AMD EPYC).", "Our DFT code, r²SCAN single point, 81 runs: from 13 s (6 atoms, 720 k-points) to 43 s (12 atoms, 360 k-points) on 16 vCPUs, summing to 40 min.", "phonopy, phonon spectrum and thermal properties from given force constants (6 atoms): 1 s on 4 vCPUs (AMD EPYC).", "phonopy, phonon density of states from given force constants (6 atoms): 1 s on 4 vCPUs (AMD EPYC).", "Together these used 11 vCPU-hours."]}}